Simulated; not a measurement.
{"formula": "FeF2", "space_group": "P4_2/mnm", "property": "relaxed structure and ground state", "method": {"name": "vdW-DF-cx", "program": "VASP 6.6.1", "in_general": "The crystal is relaxed with density functional theory in VASP, a plane-wave PAW code, using vdW-DF-cx, a nonlocal van der Waals functional, with spin. DFT starts from a learned potential's guess (PET-MAD or PET-OMat) where that lies near the starting structure, and from the starting structure too where the guess goes far. A few collinear magnetic orders are tried wherever a moment survives, and the relaxation keeps the starting symmetry unless such an order lowers it. All this is at 0 K, for perfectly ordered crystals, without zero-point energy, spin–orbit coupling or a Hubbard U. VASP gives the energies, forces and stresses, and our own optimiser moves the atoms and the cell, with the stress corrected for the finite cutoff.", "caveats": ["This functional's exchange is a GGA's, which makes a magnetic insulator's gap far too narrow, or closes it. In our test rev-vdW-DF2 gave NiCl₂ 1.0 eV, where HSE06 gave 4.2."]}, "notes": ["This functional's exchange is a GGA's, which makes a magnetic insulator's gap far too narrow, or closes it. In our test rev-vdW-DF2 gave NiCl₂ 1.0 eV, where HSE06 gave 4.2."], "structure": {"cell": {"a": 4.658, "c": 3.33}, "sites": [["Fe", "2a", 0, 0, 0], ["F", "4f", 0.3005, 0.3005, 0]], "relaxed_in": "vdW-DF-cx", "starting_structure": "a measured one from the Crystallography Open Database", "before_relaxation": {"space_group": "P4_2/mnm", "cell": {"a": 4.695, "c": 3.31}, "sites": [["Fe", "2a", 0, 0, 0], ["F", "4f", 0.301, 0.301, 0]]}}, "values": {"volume_Å3_per_atom": 12.04, "density_g_per_cm3": 4.31, "formation_energy_eV_per_atom": -1.899, "band_gap_eV": 0.33, "least_direct_gap_eV": 0.33, "magnetic_order": "antiferromagnetic", "net_spin_moment_μB_per_formula_unit": 0.0, "largest_atomic_spin_moment_μB": 3.3}, "measured": ["Measured at an unlisted temperature: a = 4.695 Å and c = 3.310 Å (Baur and Khan, Acta Crystallographica B, 1971; COD 9007536). The relaxed volume is 1.0% smaller. In the measured cell, the relaxed fractional coordinates put every atom within 0.01 Å of its measured place."], "notes_on_the_results": {"notes": ["Relaxed FeF₂: space group P4_2/mnm, 6 atoms in the primitive cell, 12.04 Å³ per atom, 4.31 g/cm³", "Neighbours: Fe has 6 F (2 at 1.98 and 4 at 2.12 Å) [FeF₆ octahedron, angles 77 to 103°]. F has 3 Fe (1 at 1.98 and 2 at 2.12 Å). The shortest Fe–Fe distance is 3.33 Å.", "Formation energy: −1.899 eV per atom, from ferromagnetic bcc Fe (space group Im-3m) and F₂ molecules.", "Magnetism: antiferromagnetic, with no net moment. Spins are parallel out to 3.33 Å, and opposed in all of the Fe–Fe pairs at 3.69 Å and in none at 4.66 Å. The spins form alternating (100) layers, 2.3 Å apart. The moments within atomic spheres, whose radii are about 0.4 of each atom's shortest bond and so grow with it, are Fe ±3.30 μB.", "This is the lowest state found from nine collinear starts. On the structure relaxed from parallel spins, rougher runs with fewer k-points give the states these energies in meV per Fe, by the share of Fe–Fe pairs that are opposed: this order (none at 3.36 Å, all at 3.70 Å and none at 4.66 Å), −48; none at 3.36 Å, half at 3.70 Å and all at 4.66 Å, −28; none at 3.36 Å, half at 3.70 Å and half at 4.66 Å, −24; half at 3.36 Å, half at 3.70 Å and half at 4.66 Å, −20; all at 3.36 Å, half at 3.70 Å and half at 4.66 Å, −20; parallel, 0. With each relaxed and with the full k-points, this state lies 50 meV per Fe below parallel spins. The list leaves out further states, from −19.8 up.", "Band gap (vdW-DF-cx): 0.33 eV, direct, at A. The valence bands are as high at a point near k = (0.5, 0.5, 0.36), to within 0.01 eV. Here k is in the reciprocal axes of the conventional cell."]}, "run_times": {"this_calculation": ["VASP, vdW-DF-cx single point, 13 runs: from 25 s (6 atoms, 175 k-points, light settings) to 3.0 min (12 atoms, 64 k-points, spin-polarised, light settings) on 16 vCPUs, summing to 15 min.", "VASP, vdW-DF-cx single point (24 atoms, 32 k-points, spin-polarised, light settings): 3.6 min on 32 vCPUs (Intel Xeon).", "The learned potential PET-OMat, finite-difference Hessian to precondition DFT's relaxation, 2 runs (6 atoms): 7 to 9 s each on 4 vCPUs (AMD EPYC).", "VASP, vdW-DF-cx relaxation, 2 runs (6 atoms, spin-polarised): 74 s (175 k-points, 3 steps) and 4.2 min (250 k-points, 4 steps) on 16 vCPUs.", "VASP, vdW-DF-cx single point with band energies (6 atoms, 300 k-points, bands at 305 k-points, spin-polarised): 1.7 min on 16 vCPUs (AMD EPYC).", "Together these used 7.7 vCPU-hours."]}}